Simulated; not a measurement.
{"title": "the dangling bond of (*Si)(*SiH)₂Si• taking F from COF₂, on Si(110), with one H on each top Si atom", "sort": "a dangling bond's halogenation", "process": "chemical etching, by neutral molecules or atoms in a vacuum, with no ions, light or solvent", "equation": "(*Si)(*SiH)₂Si• + COF₂(g) → (*Si)(*SiH)₂SiF + COF(g)", "notation": "A star marks an atom that is bound to the rest of the solid, a dot a dangling bond, and (g) one molecule or atom in the gas.", "surface": "Si(110), with one H on each top Si atom. On the reacting Si atom, H was taken off, which leaves a dangling bond.", "molecules": ["COF₂, carbonyl fluoride"], "series": [{"series": "A dangling bond takes a halogen from a molecule (the surface: Si(110), with one H on each top Si atom; the site: 1; the atom's end groups: none; the atom's bonds to the solid: 3)", "what_changes": "the etchant", "here": "COF₂"}, {"series": "A dangling bond takes a halogen from a molecule (the etchant: COF₂; the atom's end groups: none; the atom's bonds to the solid: 3)", "what_changes": "the surface and its site", "here": "Si(110), with one H on each top Si atom; site 1; (*Si)(*SiH)₂Si"}], "method": {"slab": "The slab was cut from the bulk crystal, with 5 atomic layers and an H-capped back. The lowest layer and its H are held. For this record DFT relaxed all but the 24 held atoms of the slab's 83 (Si₆₀H₂₃), in a periodic cell of 11.53 by 10.87 Å at 90° (1.25 nm²) that is 25 Å high. The cell's sides and the held atoms' places were set beforehand, with our DFT code, another plane-wave PAW code.", "dft": "Plane-wave PAW DFT in VASP 6.6.1, with a cutoff of 500 eV, a 2×2 mesh of k-points shifted from Γ by 0.5 and 0.5 of a step, Gaussian smearing of 0.01 eV and a dipole correction. Each gas is one molecule in a box, at the same cutoff. The PAW datasets are VASP's C_GW_new, F_GW_new, H_GW, O_GW_new and Si, whose projectors are applied in real space on slabs. Structures were converged on r²SCAN+rVV10's own forces, to 0.03 eV/Å unless a doubt says otherwise, by our optimiser, in which a learned potential only chooses the next point. Each energy is then a single point from a fresh start, with its total moment held at a whole number. Where a closed shell on a slab had orbitals that polarise easily, or a narrow gap, a start with opposed moments was tried too, and a triplet if that won, if the gap was narrow or, in r²SCAN+rVV10, if one atom had filled and empty levels close together. A molecule with a small gap was tried at other total moments. Other methods began from r²SCAN+rVV10's moments, and on a slab kept an open shell's total. The lowest state is given, and that search can miss a lower one. The values in HSE06-D3(BJ), rev-vdW-DF2 and RPBE are such single points on r²SCAN+rVV10's structures, and not those methods' own minima or saddles. RPBE has no dispersion term, so can put a state that dispersion binds, as it does a large adsorbed molecule, far too high. Short launches in RPBE start each run, seed its spins, and print the charges of r²SCAN+rVV10's orbitals, which they then hold still. Their energies and forces, of which VASP can warn, aren't used. HSE06's exact exchange is on VASP's coarser grid (PRECFOCK = Fast), which by an estimate puts about 1% of such cases off by 0.02 to 0.05 eV, or over 10% of a small value.", "search": "Paths were searched with the potential PET-MAD (PET-MAD-S 1.6, learned from r²SCAN without spin), with D3(BJ) added. From 1 choice of reacting atoms it relaxed 336 poses with the bonds half made, tried to climb from 54 of them to saddles, and drove the bonds from 30 other starts, and found 3 paths, repeats included. One of the lowest paths was then tried in DFT. Each saddle has a negative curvature in DFT, and was followed down on both sides. A lower path, or another reaction altogether, may exist. Any barrier between the gas and the path's start wasn't searched for in DFT. Beside those counts, a second search from 40 new starts, with another learned potential, offered DFT no further path. The lowest product was also sought by a second search, from new starts.", "clusters": "A value “on a cluster” is the slab's in HSE06-D3(BJ), plus the named method's less HSE06-D3(BJ)'s on CH9F2OSi4, which is cut from each structure around the reacting atoms, with H on its 7 cut bonds. A gas is its own cluster. Those runs are PySCF's, all-electron and scalar-relativistic (X2C), with density fitting and no counterpoise correction. The functionals are in x2c-TZVPPall with added diffuse functions, and the VV10 and rVV10 terms are evaluated on densities that were converged without them. CCSD(T) is on restricted Hartree–Fock orbitals in x2c-TZVPPall, with a frozen core, and without the empty natural orbitals that MP2 and HSE06 hardly fill. MP2 adds those orbitals and the step to x2c-QZVPPall with diffuse functions, without extrapolating. Whatever the cluster leaves out, such as most of a molecule's binding by dispersion, stays the hybrid's. As a test of the cut, the change from r²SCAN+rVV10 to HSE06-D3(BJ) in the barrier differs by 0.07 eV between cluster and slab, or 6% of that value. In six steps of deposition, ωB97M-V's values on a cluster lay a mean 0.07 eV (6%) from its values on the whole slab in our DFT code, mostly binding more, and 0.19 eV (25%) for one adsorption.", "zero_point_terms": "They are harmonic, from the vibrations of 10 atoms at and around the reacting bonds, with all the others held. DFT's are from central differences of 0.03 Å, which soften the turning of an X–H, so that a free H₂'s or HF's reads up to about 200i cm⁻¹. "}, "known_errors": ["For five abstractions of H from silanes and germane by H or Br atoms in the gas, whose measured activation energies are 0.03 to 0.22 eV, r²SCAN+rVV10 and HSE06-D3(BJ) gave no barrier, and CCSD(T) on r²SCAN+rVV10's paths was 67% too low, so all missed our mark. These checks, and any counts of repeated searches, are from calculations in our DFT code, another code. The quickest 26 of 28 steps that were searched afresh in both codes had the same sort of outcome, though in one a search found only a part of the path. Their r²SCAN+rVV10 barriers and other energies differed by a mean 0.018 eV (under 2%), and by at most 0.05 eV but for two reaction energies (0.13 and 0.28 eV), whose searches probably found different products. The other 2 weren't compared.", "In a random 44 steps with a whole barrier, a harder search from another seed moved that by a mean 0.04 eV (3%), and lowered no highest saddle by over 0.05 eV, but in two it found only a barrier 0.3 or 0.5 eV (5 or 48%) higher. Of eight with a partial or stray path, it lowered one by 1.05 eV (75% of those barriers' mean). Of 11 with no barrier, it gave a saddle in one. ", "Energies are electronic ones, extrapolated to no smearing, with no zero-point, thermal or entropy terms and no spin–orbit coupling. They hold for this slab and coverage, and the slab's size wasn't varied for this case."], "doubts": ["Semilocal DFT spreads an unpaired electron too widely, which usually lowers a radical's barriers, and can remove them."], "reacting_bonds": {"mechanism_searched": "The reacting Si atom takes F from the molecule, whose rest leaves as a radical.", "site_and_mechanism": "directly", "bonds_to_form": ["Si49–F86"], "bonds_to_break": ["F86–C84"]}, "outcome": "One saddle was found on the path.", "values": [{"quantity": "barrier", "definition": "The energy of the saddle less that of the adsorbed complex. The path itself starts 0.06 eV above the latter, and no barrier between those two was calculated.", "eV": {"r²SCAN+rVV10": 1.11, "CCSD(T) on a cluster": null, "HSE06-D3(BJ)": 1.41, "rev-vdW-DF2": 0.91, "RPBE": 1.05, "ωB97M-V on a cluster": 1.5}, "agreement": "The slab's 3 methods with dispersion span 0.50 eV, or 45% of r²SCAN+rVV10's value.", "zero_point_term_to_add_eV": {"r²SCAN+rVV10": -0.07}}, {"quantity": "saddle's energy from the gas", "definition": "The energy of the saddle less that of the reactants apart. It's negative where the saddle lies below the gas's level.", "eV": {"r²SCAN+rVV10": 0.91, "CCSD(T) on a cluster": null, "HSE06-D3(BJ)": 1.22, "rev-vdW-DF2": 0.72, "RPBE": 1.13, "ωB97M-V on a cluster": 1.33}, "agreement": "The slab's 3 methods with dispersion agree on the sign, and span 0.50 eV, or 55% of r²SCAN+rVV10's value. RPBE, without dispersion, has the same sign as r²SCAN+rVV10.", "zero_point_term_to_add_eV": {"r²SCAN+rVV10": -0.06}}, {"quantity": "reverse barrier", "definition": "The energy of the saddle less that of the path's end.", "eV": {"r²SCAN+rVV10": 1.61, "CCSD(T) on a cluster": null, "HSE06-D3(BJ)": 1.71, "rev-vdW-DF2": 1.36, "RPBE": 1.5, "ωB97M-V on a cluster": 2.01}, "agreement": "The slab's 3 methods with dispersion span 0.35 eV, or 22% of r²SCAN+rVV10's value.", "zero_point_term_to_add_eV": {"r²SCAN+rVV10": 0.0}}, {"quantity": "largest rise", "definition": "Each method's own largest rise from one state to a later one, between the reactants and the products, among the states that it calculated. In r²SCAN+rVV10 it's from the adsorbed complex to the saddle.", "eV": {"r²SCAN+rVV10": 1.11, "CCSD(T) on a cluster": null, "HSE06-D3(BJ)": 1.41, "rev-vdW-DF2": 0.91, "RPBE": 1.13, "ωB97M-V on a cluster": 1.5}, "agreement": "The slab's 3 methods with dispersion span 0.50 eV, or 45% of r²SCAN+rVV10's value.", "zero_point_term_to_add_eV": {"r²SCAN+rVV10": -0.07}}, {"quantity": "adsorption energy", "definition": "The energy of the adsorbed complex less that of the reactants apart. It's negative where the gas binds, before it reacts. Only places near the reacting sites were searched.", "eV": {"r²SCAN+rVV10": -0.2, "CCSD(T) on a cluster": -0.17, "HSE06-D3(BJ)": -0.19, "rev-vdW-DF2": -0.19, "RPBE": 0.08, "ωB97M-V on a cluster": -0.17}, "agreement": "The slab's 3 methods with dispersion agree on the sign, and span 0.01 eV, or 5% of r²SCAN+rVV10's value. RPBE, without dispersion, has the opposite sign to r²SCAN+rVV10.", "zero_point_term_to_add_eV": {"r²SCAN+rVV10": 0.01}}, {"quantity": "reaction energy", "definition": "The energy of the products apart less that of the reactants apart. It's negative where the step releases energy. The surface after was relaxed from this path's end, and may not be in its lowest form.", "eV": {"r²SCAN+rVV10": -0.51, "CCSD(T) on a cluster": -0.57, "HSE06-D3(BJ)": -0.34, "rev-vdW-DF2": -0.47, "RPBE": -0.45, "ωB97M-V on a cluster": -0.51}, "agreement": "The slab's 3 methods with dispersion agree on the sign, and span 0.17 eV, or 33% of r²SCAN+rVV10's value. RPBE, without dispersion, has the same sign as r²SCAN+rVV10.", "zero_point_term_to_add_eV": {"r²SCAN+rVV10": -0.08}}, {"quantity": "reaction energy before anything leaves", "definition": "The energy of the path's end less that of the reactants apart.", "eV": {"r²SCAN+rVV10": -0.7, "CCSD(T) on a cluster": -0.73, "HSE06-D3(BJ)": -0.49, "rev-vdW-DF2": -0.64, "RPBE": -0.37, "ωB97M-V on a cluster": -0.68}, "agreement": "The slab's 3 methods with dispersion agree on the sign, and span 0.21 eV, or 30% of r²SCAN+rVV10's value. RPBE, without dispersion, has the same sign as r²SCAN+rVV10.", "zero_point_term_to_add_eV": {"r²SCAN+rVV10": -0.07}}, {"quantity": "desorption energy of what leaves", "definition": "The energy of the products apart less that of the path's end. It includes the surface's relaxation afterwards, and no barrier to it was searched for.", "eV": {"r²SCAN+rVV10": 0.19, "CCSD(T) on a cluster": 0.16, "HSE06-D3(BJ)": 0.15, "rev-vdW-DF2": 0.17, "RPBE": -0.08, "ωB97M-V on a cluster": 0.17}, "agreement": "The slab's 3 methods with dispersion agree on the sign, and span 0.04 eV, or 21% of r²SCAN+rVV10's value. RPBE, without dispersion, has the opposite sign to r²SCAN+rVV10.", "zero_point_term_to_add_eV": {"r²SCAN+rVV10": -0.01}}], "rate_constants": {"about": "log₁₀ of rates in s⁻¹ over one saddle at one site, by harmonic transition-state theory. Each takes its method's energies, and r²SCAN+rVV10's quantum vibrations of the atoms that the zero-point terms cover, with those under 50 cm⁻¹ raised to that. The spread is that of the methods with dispersion. It isn't the whole error, since tunnelling, other paths, anharmonic motion and the other atoms' entropy are left out. None is given where a barrier is too low for the theory, or from a molecule that the method binds by under 3kT. They haven't been checked against measurements, and aren't rates of growth or etching.", "tables": [{"of": "From the gas over the saddle. It's for a free site and an ideal gas at 1 Torr, and holds while adsorbed molecules mostly desorb again. None is given where they would mostly fill the site.", "rates": [{"celsius": 25, "log10_per_second": {"r²SCAN+rVV10": -12.8, "HSE06-D3(BJ)": -18.0, "rev-vdW-DF2": -9.6, "RPBE": -16.6, "ωB97M-V on a cluster": -20.0}, "spread_in_decades": 10.4}, {"celsius": 250, "log10_per_second": {"r²SCAN+rVV10": -6.1, "HSE06-D3(BJ)": -9.1, "rev-vdW-DF2": -4.3, "RPBE": -8.3, "ωB97M-V on a cluster": -10.2}, "spread_in_decades": 5.9}, {"celsius": 600, "log10_per_second": {"r²SCAN+rVV10": -2.3, "HSE06-D3(BJ)": -4.1, "rev-vdW-DF2": -1.2, "RPBE": -3.6, "ωB97M-V on a cluster": -4.8}, "spread_in_decades": 3.6}]}, {"of": "From the adsorbed complex over the saddle. The molecule can desorb instead, so this doesn't rank gases by how readily they react.", "rates": [{"celsius": 25, "log10_per_second": {"r²SCAN+rVV10": -5.2, "HSE06-D3(BJ)": -10.2, "rev-vdW-DF2": -1.8, "RPBE": null, "ωB97M-V on a cluster": -11.8}, "spread_in_decades": 10.0}, {"celsius": 250, "log10_per_second": {"r²SCAN+rVV10": 2.5, "HSE06-D3(BJ)": -0.4, "rev-vdW-DF2": 4.4, "RPBE": null, "ωB97M-V on a cluster": -1.3}, "spread_in_decades": 5.7}]}, {"of": "Backwards from the path's end over the saddle. The molecule can desorb instead, so this doesn't rank gases by how readily they react.", "rates": [{"celsius": 25, "log10_per_second": {"r²SCAN+rVV10": -15.5, "HSE06-D3(BJ)": -17.1, "rev-vdW-DF2": -11.2, "RPBE": null, "ωB97M-V on a cluster": -22.2}, "spread_in_decades": 11.0}, {"celsius": 250, "log10_per_second": {"r²SCAN+rVV10": -3.8, "HSE06-D3(BJ)": -4.7, "rev-vdW-DF2": -1.4, "RPBE": null, "ωB97M-V on a cluster": -7.7}, "spread_in_decades": 6.3}]}]}, "notes": ["A separate search over sites and conformers found no product of this equation alone that lies more than 0.05 eV below this path's.", "CCSD(T) on a cluster gave no energy for the saddle. Its T₁ diagnostic of 0.051 is too large for one reference to be trusted."], "states": {"about": "All of these are r²SCAN+rVV10's, unless a key names another method. An atom's number is its place in the cell, and a bonded neighbour is any atom within about 1.3 times the sum of the covalent radii, which at a saddle can be a mere contact. Energies count from the surface before the step, with any arriving gas far away. An imaginary wavenumber is from DFT's curvature along a direction that the optimiser's model gave, so its size is roughly a lower limit. Stiff vibrations are the harmonic ones above 1300 cm⁻¹, of the atoms around the reacting bonds alone. An atom's moment is that within its Voronoi cell. A slab's gap and edges are those of the whole thin slab at its k-points, surface states and underside included, so they aren't the material's own. Those points omit Γ, so they can overstate even the slab's gap, and serve only to compare states. Where a molecule has no bound empty level, its LUMO is a state of its box. The dipole is the whole cell's, and is positive where its positive end is on top. Bader's charges are left out where their basins were doubtful, and on a slab with covalent bonds between like atoms, where their signs can mislead. Hirshfeld's are on another scale, and are usually several times smaller. ", "in_order": [{"state": "the surface before the step", "is": "a minimum", "stiff_vibrations_per_cm": [2150, 2152], "bonded_neighbours_Å": {"Si49": "Si58 2.33, Si56 2.33, Si46 2.33"}, "hirshfeld_charges_e": {"Si49": 0.02}, "moments_muB": {"cell": 1.0, "Si49": 0.66}, "gap_eV": {"r²SCAN+rVV10": 1.21, "HSE06-D3(BJ)": 1.57}, "band_edges_from_the_vacuum_eV": {"r²SCAN+rVV10": {"highest_filled": -5.07, "lowest_empty": -3.86}, "HSE06-D3(BJ)": {"highest_filled": -5.28, "lowest_empty": -3.71}}, "dipole_e_Å": -0.01}, {"state": "the arriving gas", "is": "a molecule of COF₂", "lengths_Å": {"F86–C84": 1.32}, "stiff_vibrations_per_cm": [1967], "bonded_neighbours_Å": {"C84": "O85 1.17, F86 1.32, F87 1.32", "F86": "C84 1.32"}, "hirshfeld_charges_e": {"C84": 0.34, "F86": -0.06}, "homo_lumo_gap_eV": {"r²SCAN+rVV10": 7.49, "HSE06-D3(BJ)": 9.05}}, {"state": "the adsorbed complex", "is": "a minimum off the path, the lowest that was found with the gas whole, which may lie at another site", "energy_eV": -0.2, "lengths_Å": {"F86–C84": 1.32, "C84–Si49": 3.44, "F87–Si49": 3.57}, "stiff_vibrations_per_cm": [1951, 2151, 2155], "bonded_neighbours_Å": {"Si49": "Si58 2.32, Si56 2.33, Si46 2.33", "C84": "O85 1.17, F86 1.32, F87 1.32", "F86": "C84 1.32", "F87": "C84 1.32"}, "hirshfeld_charges_e": {"Si49": 0.01, "C84": 0.33, "F86": -0.05, "F87": -0.05}, "moments_muB": {"cell": 1.0, "Si49": 0.61}, "gap_eV": {"r²SCAN+rVV10": 1.15, "HSE06-D3(BJ)": 1.53}, "dipole_e_Å": 0.01}, {"state": "the path's start", "is": "a minimum", "energy_eV": -0.14, "lengths_Å": {"Si49–F86": 4.02, "F86–C84": 1.32}}, {"state": "the saddle", "is": "a saddle", "energy_eV": 0.91, "lengths_Å": {"Si49–F86": 2.1, "F86–C84": 1.54}, "angles_deg": {"C84–F86–Si49": 136}, "imaginary_wavenumber_per_cm": 672, "stiff_vibrations_per_cm": [1853, 2155, 2160], "bonded_neighbours_Å": {"Si49": "F86 2.10, Si46 2.32, Si58 2.32, Si56 2.32", "C84": "O85 1.18, F87 1.33, F86 1.54", "F86": "C84 1.54, Si49 2.10"}, "hirshfeld_charges_e": {"Si49": 0.09, "C84": 0.26, "F86": -0.09}, "moments_muB": {"cell": 1.0, "C84": 0.32, "Si49": 0.29}, "gap_eV": {"r²SCAN+rVV10": 0.9, "HSE06-D3(BJ)": 1.19}, "dipole_e_Å": -0.24}, {"state": "the path's end", "is": "a minimum", "energy_eV": -0.7, "lengths_Å": {"Si49–F86": 1.63, "F86–C84": 2.81}, "stiff_vibrations_per_cm": [1909, 2148, 2155], "bonded_neighbours_Å": {"Si49": "F86 1.63, Si58 2.34, Si56 2.35, Si46 2.35", "C84": "O85 1.17, F87 1.33", "F86": "Si49 1.63"}, "hirshfeld_charges_e": {"Si49": 0.17, "C84": 0.22, "F86": -0.19}, "moments_muB": {"cell": 1.0, "C84": 0.67, "O85": 0.17, "F87": 0.15}, "gap_eV": {"r²SCAN+rVV10": 1.4, "HSE06-D3(BJ)": 1.93}, "dipole_e_Å": -0.05}, {"state": "the surface after the step", "is": "a minimum", "lengths_Å": {"Si49–F86": 1.62}, "stiff_vibrations_per_cm": [2147, 2149], "bonded_neighbours_Å": {"Si49": "F86 1.62, Si58 2.34, Si56 2.34, Si46 2.35", "F86": "Si49 1.62"}, "hirshfeld_charges_e": {"Si49": 0.18, "F86": -0.19}, "gap_eV": {"r²SCAN+rVV10": 2.08, "HSE06-D3(BJ)": 2.51}, "band_edges_from_the_vacuum_eV": {"r²SCAN+rVV10": {"highest_filled": -5.45, "lowest_empty": -3.37}, "HSE06-D3(BJ)": {"highest_filled": -5.7, "lowest_empty": -3.18}}, "dipole_e_Å": -0.1}, {"state": "the leaving gas", "is": "a molecule of COF", "stiff_vibrations_per_cm": [1918], "bonded_neighbours_Å": {"C84": "O85 1.17, F87 1.33"}, "hirshfeld_charges_e": {"C84": 0.22}, "moments_muB": {"molecule": 1.0, "C84": 0.67, "O85": 0.17, "F87": 0.15}, "homo_lumo_gap_eV": {"r²SCAN+rVV10": 2.94, "HSE06-D3(BJ)": 4.02}}]}, "structures": {"about": "Positions in Å of the reacting groups and the atoms that hold them, with the vacuum along +z. The minima and saddles are r²SCAN+rVV10's. The slab is periodic in its plane, so two bonded atoms may be printed a cell apart.", "the path's start": "Si46 5.77 2.71 12.96; Si49 5.77 4.12 14.81; Si56 3.84 5.42 14.88; Si58 7.69 5.42 14.87; C84 4.76 3.04 18.64; O85 4.14 3.81 18.01; F86 5.37 1.97 18.17; F87 4.97 3.08 19.94", "the saddle": "Si46 5.77 2.70 12.94; Si49 5.77 4.17 14.73; Si56 3.82 5.43 14.89; Si58 7.71 5.44 14.87; C84 5.21 2.85 17.79; O85 4.12 3.22 18.02; F86 5.71 2.82 16.34; F87 6.31 3.09 18.49", "the path's end": "Si46 5.76 2.71 12.95; Si49 5.76 4.10 14.84; Si56 3.83 5.43 14.88; Si58 7.69 5.43 14.87; C84 4.81 4.23 18.54; O85 3.69 4.24 18.18; F86 5.77 3.12 16.15; F87 5.76 5.12 18.24"}, "run_times": ["search for the step's paths with the learned potential PET-MAD and D3(BJ), 2 runs (87 atoms): 2,904 to 3,640 s each on 16 vCPUs (AMD EPYC).", "starts for a second search with the learned potential PET-MAD and D3(BJ), 2 runs (87 atoms): 253 to 293 s each on 8 vCPUs (AMD EPYC).", "searches for saddles and their ends with a learned potential, and not DFT, 2 runs (87 atoms): 45 to 77 s each on one shared H100.", "search for the lowest product with the learned potential PET-MAD and D3(BJ) (87 atoms): 93 s on 16 vCPUs (Intel Xeon).", "first guesses at the step's saddles with the learned potential PET-MAD and D3(BJ) (87 atoms): 175 s on 16 vCPUs (Intel Xeon).", "relaxations with a learned potential, and not DFT (84 atoms): 8 s on one shared H100.", "checks of the proposed structures with the learned potential PET-MAD and D3(BJ) (87 atoms): 28 s on 8 vCPUs (AMD EPYC).", "single points of a molecule or a capped cluster in HSE06-D3(BJ), ωB97M-V, r²SCAN+rVV10, in a triple-zeta basis, in PySCF, 7 runs (3 to 17 atoms): 21 to 316 s each on 8 vCPUs (AMD EPYC, Intel Xeon).", "CCSD(T) of a molecule or a capped cluster in a triple-zeta basis, with MP2 in a quadruple-zeta one, in PySCF, 4 runs (13 to 17 atoms): 143 to 3,557 s each on 16 vCPUs (AMD EPYC, Intel Xeon).", "CCSD(T) of a molecule or a capped cluster in a triple-zeta basis, with MP2 in a quadruple-zeta one, in PySCF, 3 runs (3 to 14 atoms): 21 to 127 s each on 8 vCPUs (AMD EPYC, Intel Xeon)."]}